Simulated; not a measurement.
{"formula": "PtTe", "space_group": "R-3m", "property": "a calculation that gave no result", "of": {"calculation": "a search for hops corrected by DFT", "settings": {"ion": "Pt", "by": "vacancy", "directions": 1}}, "method": {"name": "a search for hops corrected by DFT, for the crystal as relaxed in r²SCAN+rVV10", "program": "UPET 0.3.1, and the DFT code"}, "caution": "The crystal's structure or ground state is in some doubt; see the notes after the results.", "structure": {"cell": {"a": 3.964, "c": 20.212}, "sites": [["Pt", "6c", 0, 0, 0.1301], ["Te", "6c", 0, 0, 0.4024]], "relaxed_in": "r²SCAN+rVV10", "starting_structure": "a measured one from the Crystallography Open Database"}, "ground_state": {"method": "r²SCAN+rVV10", "program": "dft", "energy_above_hull_meV_per_atom": 0, "magnetic_order": "none"}, "notes_on_the_results": {"notes": ["No barrier is given for Pt by vacancies, since what the learned potential takes for a saddle is, in DFT, lower than the place that it leads from, so the true saddle wasn't found. The search ran in the learned potential PET-MAD, in a supercell of 64 atoms that repeats every 11.4 Å, with the crystal's lattice held. The vacancy is neutral, since the crystal is a metal. As the potential relaxes it, without DFT, the vacancy is lowest on a single site. It is 0.12 eV higher when split, with one Pt between two empty sites that lie 2.72 Å apart (that Pt has 4 Te at 2.66 Å and 4 Pt at 3.02 Å). In r²SCAN+rVV10, with the potential's correction for the cell's size, the plain vacancy is the lowest, and the split vacancy is 0.19 eV higher. Energies are counted from the vacancy's lowest form, and the potential's values, with the same correction for the cell's size, are in brackets. Those values, all of the potential's other figures below and the lengths of the hops come from structures that the potential relaxed and DFT didn't. The vacancy's hop calculated in r²SCAN+rVV10 is one from the plain vacancy to the split vacancy, of 1.36 Å, with its saddle at 0.12 eV (0.12). The potential's own energies, on structures that it relaxed and DFT didn't, give 0.12 eV. Taken as they stand, DFT's give a path in the ab plane at 0.19 eV, which includes −0.06 eV for the cell's size, from structures that the potential relaxed and DFT didn't. That figure fails a check, so it may be far off, and doesn't count as a value. In the supercell the potential has 0.16 eV for the saddle that limits its own easiest path, and on the same structures, with no atom moved, a second potential, PET-OMat, has 0.16 eV.", "The remaining notes are on the crystal's structure and ground state.", "Learned potentials relaxed some other structures of this formula and put them higher, and DFT didn't calculate them, so one may still be lower."]}, "run_times": {"this_calculation": ["The learned potential PET-MAD, relaxations and nudged elastic bands for a vacancy's hops, then single points of the smaller cell in PET-OMat (63 atoms, at least 4 paths, minima and saddles relaxed again with 255 atoms): 28 min on 16 vCPUs (AMD EPYC).", "The learned potential PET-MAD, finite-difference Hessian to precondition DFT's steps, 3 runs (63 atoms): 48 to 78 s each on 4 vCPUs (AMD EPYC), summing to 3.0 min.", "r²SCAN+rVV10 single point, 6 runs (63 atoms, 50 k-points): 1.9 to 3.5 min each on 16 vCPUs, summing to 18 min.", "Together these used 13 vCPU-hours."]}}